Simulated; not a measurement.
{"formula": "Ag4HgF12", "space_group": "Immm", "property": "magnetic ground state among collinear orders", "method": {"name": "r²SCAN", "program": "dft", "known_error": "On oxides and halides that come out as metals without a U in our tests, it told rightly whether a magnet has a net moment or is an antiferromagnet in 25 of 44, and gave moments to 32 of 38 that have no magnetic order. Its competing phases and elements may have used any of our builds. Put on one zero, their energies agreed within 0.13 meV per atom in nine of ten, but about one magnetic run in fifty ended in another state."}, "notes": ["The moments are spins alone, and a site's is that within a sphere whose radius is about 0.4 of its atom's shortest bond.", "A label such as F3 counts that element's sites, in the structure's order.", "The values with spin–orbit coupling rest on a further run, with no atom moved and the spins started along c. All the others leave it out.", "Without a U, r²SCAN can turn an insulating oxide or halide with moments into a metal.", "r²SCAN can give a metal moments that are too large, or that the real one lacks, and can choose the wrong order."], "caution": "Some of these results are doubtful; see the notes after them.", "values": {"magnetic_order": "antiferromagnetic", "kind_of_order_is_decided_in_this_method": true, "net_moment_μB_per_formula_unit": 0.0, "site_moments_μB": {"Ag": [0.5, -0.5], "F3": [0.11, -0.11]}, "with_spin_orbit": {"sizes_of_spin_moments_μB": {"Ag": 0.49}}, "without_it_on_the_same_k_points": {"sizes_of_spin_moments_μB": {"Ag": 0.5}}, "list_of_orders": [{"order": "the ground state's order (spins opposed in all of the Ag–Ag pairs at 3.99 Å, all at 4.12 Å and none at 4.20 Å)", "energy_meV_per_magnetic_atom": -26}, {"order": "parallel spins (0.1 μB on Ag)", "energy_meV_per_magnetic_atom": -1.3}, {"order": "parallel spins on Ag with the smaller Ag opposed (0.2 μB on only half of the Ag)", "energy_meV_per_magnetic_atom": -1.0}, {"order": "no moments", "energy_meV_per_magnetic_atom": 0}]}, "structure": {"cell": {"a": 7.974, "b": 8.148, "c": 8.493}, "sites": [["Ag", "8k", 0.25, 0.25, 0.25], ["Hg", "2a", 0, 0, 0], ["F", "8l", 0, 0.295, 0.285], ["F", "8m", 0.1897, 0, 0.2499], ["F", "8n", 0.1872, 0.2173, 0]], "relaxed_in": "r²SCAN", "starting_structure": "a calculated one from the Alexandria database"}, "ground_state": {"method": "r²SCAN", "program": "dft", "energy_above_hull_meV_per_atom": 39}, "notes_on_the_results": {"notes": ["By their coarse meshes of k-points, the list's energies can be several meV off.", "Spins are opposed in all of the Ag–Ag pairs at 3.99 Å and in all at 4.07 Å. The spins form alternating (110) layers, 2.8 Å apart. The pairs that F bridges at over 140° are Ag–F–Ag at 3.99 Å (153°) and 4.07 Å (153°), all opposed; and Ag–F–Ag at 4.25 Å (150°), all parallel.", "This is the lowest state found from 11 collinear starts. The list's distances and energies, per Ag, are from rougher runs with fewer k-points, on the structure relaxed from parallel spins. With the two compared states relaxed and with the full k-points, this state lies 29 meV per Ag below the state without moments."]}}